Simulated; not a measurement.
{"formula": "HgCrCl3", "space_group": "R-3", "property": "electric field gradients and quadrupole couplings", "method": {"name": "r²SCAN+U+rVV10 (U = 1 eV on Cr)", "program": "dft", "known_error": "These runs use the DFT code's usual PAW data, as the ground state did."}, "notes": ["The gradients are for atoms at rest. Vzz is the tensor's principal value of largest size. A coupling is the size of eQVzz/h, for the isotope's tabulated quadrupole moment Q (Stone, IAEA, INDC(NDS)-0833, 2021).", "Spin–orbit coupling is left out, which can move the gradients at and beside Hg. In our tests it moved some heavy elements' by next to nothing, and Bi's in Bi₂Se₃ by over half.", "We haven't compared a gradient at Hg with measurement, so the known error doesn't cover it.", "The gradients are those of the magnetic state, whose order, uneven filling of the orbitals or slight distortion can give a site a gradient or an asymmetry that the structure's symmetry forbids. Where it makes a site's atoms differ, the largest is given. An NQR line leaves out the hyperfine field of that order, which would split it.", "The remaining notes are on the crystal's structure and ground state.", "r²SCAN+U+rVV10 can choose the wrong magnetic order, or give one to a crystal that really has none."], "caution": "Some of these results are doubtful; see the notes after them.", "values": {"sites": {"Hg": {"Vzz_1e21_V_per_m2": 4.25, "asymmetry": 0.0, "Vzz_axis": "along c", "isotope": "201Hg", "quadrupole_coupling_size_MHz": 39.8, "highest_NQR_line_MHz": 19.9}, "Cr": {"Vzz_1e21_V_per_m2": 0.22, "asymmetry": 0.0, "isotope": "53Cr", "quadrupole_coupling_size_MHz": 0.784, "highest_NQR_line_MHz": 0.392}, "Cl": {"Vzz_1e21_V_per_m2": -13.0, "asymmetry": 0.26, "isotope": "35Cl", "quadrupole_coupling_size_MHz": 25.8, "highest_NQR_line_MHz": 13.0}}}, "structure": {"cell": {"a": 5.936, "c": 26.228}, "sites": [["Hg", "6c", 0, 0, 0.1641], ["Cr", "6c", 0, 0, 0.3331], ["Cl", "18f", 0.001, 0.3523, 0.0514]], "relaxed_in": "r²SCAN+U+rVV10 (U = 1 eV on Cr)", "starting_structure": "a calculated one from the Alexandria database"}, "ground_state": {"method": "r²SCAN+U+rVV10", "program": "dft", "energy_above_hull_meV_per_atom": 78, "magnetic_order": "ferromagnetic", "kind_of_order_is_decided_in_this_method": false}, "notes_on_the_results": {"notes": ["At Cr and Cl, a coarser mesh of k-points may change the gradient by up to a quarter, or by 0.04 × 10²¹ V/m² where it is small.", "The remaining notes are on the crystal's structure and ground state.", "The magnetic order is undecided, since the lowest states are too close to rank with confidence.", "The electrons with a U may settle in several states, and this is the lowest that a search found in this cell.", "The crystal comes out as a metal with its U, which suits insulators: a U favours moments, and an order of charges or orbitals that would open a gap can be missed."]}, "run_times": {"this_property": ["r²SCAN+U+rVV10 single point with electric field gradients (10 atoms, 1,568 k-points, spin-polarised): 2.9 min on 16 vCPUs (Intel Xeon).", "r²SCAN+U+rVV10 single point with electric field gradients on a coarser k-mesh as a check (10 atoms, 864 k-points, spin-polarised): 49 s on 16 vCPUs (Intel Xeon).", "Together these used 60 vCPU-minutes."]}}